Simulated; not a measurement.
{"material": "amorphous SiO₂/largely crystalline HfO₂ with an oxide layer of Th", "family": "dipole layers between amorphous silica and largely crystalline hafnia", "design": {"dopant": "Th", "codopant": null, "share": 50}, "added_cations_1e14_per_cm2": {"Th": 7.26}, "method": "Learned potentials made this structure. NEP89 quenched the two films, and PET-MAD relaxed them, and then, with every mass set to 25 u, melted the middle of the stack at 5000 K, held it at 3200 K for 4.5 ps, cooled it to 1400 K in 9 ps and then to 100 K, and relaxed it. r²SCAN at 500 eV (PAW, Γ point, dipole correction) then relaxed it for up to 12 steps, towards 0.12 eV/Å. Atoms tagged 0 stayed where the potentials put them, and those tagged 2 moved as one body. The undoped stacks' and crystalline oxides' values were calculated beforehand in the DFT code, with the same PAW files. A threshold shift is the vacuum step of a blank, which is the same stack with a layer of HfO₂, less this stack's.", "check_against_measurements": "This method missed its check: for six elements, differences between mean shifts were 0.32 V off, where 0.25 was allowed and predicting no change gives 0.44. That supports a large change's direction, and not its size. The other quantities are unchecked. No measured shift was compared for Th.", "limits": "There is no silicon channel, gate metal or fixed charge, and the layer was put at the interface by hand. The potentials have no explicit long-range electrostatics. PET-MAD's energies favour large dipoles more than r²SCAN's do, so it probably exaggerates differences between layers. The slab's free faces can set its gap. The melt's height is fixed by an assumed volume for each oxide, which the added thickness mostly repeats.", "note": "This is one small glass. Its step scatters from glass to glass by 0.6 to 1.2 V, depending on the layer, so only the mean of many is a prediction. A state's shares are as the DFT code divides it among the atoms, and another division would give other shares.", "zero_of_the_shifts": "The blank only adds HfO₂ to HfO₂, which should shift nothing, yet its vacuum step lies 0.26 ± 0.05 V from that of the stack with no layer, for an unknown cause. So the zero of these shifts is unsure by about that much, and those from the blank were mostly more negative than the measured ones.", "threshold_shift_of_all_cells_V": {"mean": -0.469, "standard_error": 0.066, "cells": 127, "mean_from_the_stack_with_no_layer": -0.197}, "r2SCAN": {"vacuum_step_hafnia_less_silica_eV": -0.351, "slab_gap_eV": 4.078, "highest_filled_state_shares": {"O": 0.95, "Si": 0.0, "Hf": 0.04, "Th": 0.0}, "lowest_empty_state_shares": {"O": 0.54, "Si": 0.03, "Hf": 0.17, "Th": 0.27}, "threshold_shift_V": -0.196, "largest_force_left_eV_per_angstrom": 0.472, "dopants": {"Th": {"effective_coordination_number": 6.07, "oxygen_bond_angstrom": 2.348, "share_of_its_oxygens_on_Si": 0.42, "share_of_its_oxygens_on_Hf": 0.58}}, "Si_O_Si_bridges": 40, "oxygens_on_one_Si": 17, "O_O_bonds": 0}, "structure_from_the_learned_potentials": {"cell_angstrom": [10.5, 10.5, 30.0], "elements": "O O Si Si O O O O O Si O O O Si Si Si O O Si O Si O O Si O Si O Si O O O O O O O Si Si O Si O Si Si Si O O O Si Si O Si O O O O Si O O Si O O O O O O Si O O O O O Si O Hf O O O O Hf Hf Hf O O O O O Hf O Hf O Hf O O O O Hf Hf O O Hf O O O Hf Hf Hf O O O O Hf O O Hf O O Hf Hf O O O O O O O O Hf O Hf O O O O Hf O O O Hf Hf O Hf O O Hf O O O O Th Th Th O Th O O O O Th O O O Th O O Th Th O O O", "tags": "010111000101001111101011001110110110000000100001010000011011101101010011221212221111212121112222121211121222112221121122122111121112122122211212111111111111111111111111", "positions_angstrom": [[4.548, 9.423, 6.431], [9.775, 3.428, 9.539], [1.286, 8.733, 9.04], [0.737, 2.754, 9.794], [7.606, 10.181, 14.397], [4.252, 2.458, 11.26], [8.358, 1.677, 8.601], [8.595, 7.397, 7.894], [8.01, 4.345, 7.706], [4.126, 6.385, 10.455], [7.079, 8.586, 5.941], [0.829, 1.69, 11.039], [4.397, 6.359, 8.818], [4.321, 5.8, 7.321], [9.202, 10.11, 14.008], [3.099, 10.342, 13.792], [8.837, 8.596, 10.133], [2.306, 3.916, 12.728], [8.005, 4.566, 13.066], [0.946, 1.65, 8.583], [9.32, 7.26, 9.315], [2.76, 8.645, 8.352], [5.874, 1.209, 9.857], [6.308, 7.123, 12.479], [8.089, 6.135, 5.715], [7.242, 4.876, 6.362], [9.968, 8.822, 14.689], [4.246, 1.587, 9.888], [7.363, 8.354, 12.317], [6.336, 0.711, 5.459], [2.635, 6.848, 10.823], [4.33, 4.937, 11.182], [6.229, 2.314, 7.498], [9.963, 7.503, 12.281], [1.766, 3.791, 15.626], [0.662, 1.818, 6.972], [0.393, 9.435, 6.365], [3.767, 2.085, 8.433], [6.037, 2.273, 5.901], [2.039, 2.406, 6.396], [8.977, 3.139, 8.17], [6.831, 1.205, 8.499], [1.795, 0.371, 11.114], [0.237, 0.528, 6.066], [6.647, 10.227, 7.878], [4.456, 2.57, 5.76], [3.451, 2.866, 7.015], [0.267, 7.356, 14.89], [1.895, 8.942, 5.923], [3.818, 3.774, 12.164], [9.952, 2.892, 6.887], [6.951, 3.549, 5.389], [3.434, 4.455, 7.298], [9.718, 8.455, 5.772], [8.378, 7.651, 6.307], [1.65, 4.022, 10.075], [3.23, 0.418, 10.322], [3.227, 8.516, 6.778], [10.377, 0.723, 17.515], [4.603, 0.359, 13.469], [2.008, 0.43, 12.726], [3.613, 6.975, 6.451], [5.27, 7.27, 11.228], [9.243, 10.044, 12.383], [6.135, 9.835, 6.38], [9.224, 5.94, 10.178], [0.512, 7.299, 9.216], [3.049, 8.76, 13.628], [0.296, 9.447, 7.978], [5.799, 5.492, 6.755], [8.887, 8.552, 11.749], [1.187, 9.521, 10.46], [1.456, 0.03, 23.081], [5.291, 8.784, 22.602], [9.693, 2.965, 20.137], [0.088, 0.033, 24.554], [8.568, 7.33, 20.783], [9.293, 1.779, 24.182], [1.455, 7.03, 23.08], [9.293, 8.778, 24.184], [6.63, 8.624, 18.602], [4.314, 8.854, 16.238], [1.606, 3.389, 20.978], [7.577, 3.132, 12.425], [5.336, 7.032, 24.56], [6.049, 10.376, 19.168], [8.148, 0.029, 24.61], [4.287, 5.477, 20.556], [2.568, 1.78, 22.798], [0.601, 4.702, 20.045], [6.203, 5.818, 19.799], [6.885, 3.7, 16.997], [0.088, 7.032, 24.555], [8.148, 3.53, 24.608], [4.04, 8.778, 24.185], [6.704, 7.03, 23.086], [0.827, 3.727, 18.381], [0.041, 5.285, 22.597], [10.449, 9.208, 17.246], [7.816, 1.78, 22.798], [9.661, 4.519, 13.063], [9.465, 3.328, 15.916], [7.724, 6.974, 19.003], [1.456, 3.53, 23.081], [3.868, 0.522, 16.84], [8.147, 7.029, 24.611], [5.336, 0.031, 24.559], [7.817, 5.281, 22.797], [1.32, 6.596, 13.928], [5.568, 3.758, 15.333], [7.818, 8.779, 22.798], [5.336, 3.531, 24.56], [4.04, 5.279, 24.186], [1.27, 9.258, 18.837], [4.732, 3.878, 19.195], [4.041, 1.778, 24.187], [8.488, 5.052, 16.404], [1.217, 7.383, 20.833], [0.041, 8.784, 22.598], [5.29, 5.284, 22.603], [5.934, 0.302, 17.098], [0.088, 3.531, 24.553], [2.895, 3.53, 24.608], [9.571, 7.938, 18.542], [7.326, 1.721, 18.886], [6.736, 3.897, 19.087], [8.502, 5.08, 18.547], [6.705, 0.029, 23.087], [6.706, 2.074, 14.858], [7.035, 3.336, 20.967], [4.043, 7.37, 20.52], [2.896, 0.029, 24.609], [2.744, 8.854, 20.212], [0.041, 1.784, 22.596], [2.569, 8.78, 22.794], [8.492, 9.661, 16.801], [9.292, 5.279, 24.183], [6.704, 3.53, 23.086], [5.289, 1.785, 22.602], [8.32, 1.676, 20.741], [9.553, 0.064, 20.298], [2.895, 7.029, 24.608], [10.069, 8.574, 20.51], [2.568, 5.28, 22.796], [4.093, 10.042, 19.093], [7.266, 6.716, 16.887], [4.862, 3.5, 13.417], [0.909, 1.43, 19.483], [0.72, 5.806, 11.385], [6.354, 1.408, 12.828], [9.825, 0.987, 14.576], [3.388, 7.153, 14.978], [1.784, 10.418, 21.025], [4.316, 5.246, 16.001], [4.389, 2.428, 16.297], [2.642, 0.421, 15.246], [6.587, 8.653, 16.022], [6.842, 0.152, 20.96], [7.403, 4.724, 14.624], [5.604, 7.282, 13.964], [0.598, 2.965, 14.181], [1.242, 7.927, 16.132], [9.701, 6.35, 15.545], [2.932, 3.896, 17.556], [8.223, 1.464, 16.511], [7.207, 5.773, 12.337], [2.525, 5.334, 19.505], [2.703, 1.598, 18.064]]}, "structure_after_r2SCAN": {"cell_angstrom": [10.5, 10.5, 30.0], "elements": "O O Si Si O O O O O Si O O O Si Si Si O O Si O Si O O Si O Si O Si O O O O O O O Si Si O Si O Si Si Si O O O Si Si O Si O O O O Si O O Si O O O O O O Si O O O O O Si O Hf O O O O Hf Hf Hf O O O O O Hf O Hf O Hf O O O O Hf Hf O O Hf O O O Hf Hf Hf O O O O Hf O O Hf O O Hf Hf O O O O O O O O Hf O Hf O O O O Hf O O O Hf Hf O Hf O O Hf O O O O Th Th Th O Th O O O O Th O O O Th O O Th Th O O O", "tags": "010111000101001111101011001110110110000000100001010000011011101101010011221212221111212121112222121211121222112221121122122111121112122122211212111111111111111111111111", "positions_angstrom": [[4.548, 9.423, 6.431], [9.79, 3.428, 9.529], [1.286, 8.733, 9.04], [0.751, 2.75, 9.776], [7.691, 10.3, 14.199], [4.254, 2.508, 11.19], [8.358, 1.677, 8.601], [8.595, 7.397, 7.894], [8.01, 4.345, 7.706], [4.162, 6.458, 10.432], [7.079, 8.586, 5.941], [0.87, 1.71, 11.026], [4.397, 6.359, 8.818], [4.321, 5.8, 7.321], [9.288, 10.313, 13.841], [3.13, 10.279, 13.747], [8.897, 8.531, 10.194], [2.347, 3.984, 12.582], [8.035, 4.563, 12.838], [0.946, 1.65, 8.583], [9.331, 7.228, 9.316], [2.76, 8.645, 8.352], [5.873, 1.198, 9.844], [6.329, 7.12, 12.394], [8.089, 6.135, 5.715], [7.242, 4.876, 6.362], [10.169, 9.128, 14.562], [4.249, 1.585, 9.874], [7.39, 8.372, 12.346], [6.336, 0.711, 5.459], [2.668, 6.919, 10.761], [4.387, 5.023, 11.168], [6.229, 2.314, 7.498], [9.96, 7.574, 12.544], [1.921, 4.194, 15.48], [0.662, 1.818, 6.972], [0.393, 9.435, 6.365], [3.767, 2.085, 8.433], [6.037, 2.273, 5.901], [2.039, 2.406, 6.396], [8.977, 3.139, 8.17], [6.831, 1.205, 8.499], [1.816, 0.378, 11.104], [0.237, 0.528, 6.066], [6.647, 10.227, 7.878], [4.456, 2.57, 5.76], [3.451, 2.866, 7.015], [0.188, 7.455, 14.285], [1.895, 8.942, 5.923], [3.875, 3.824, 12.098], [9.952, 2.892, 6.887], [6.951, 3.549, 5.389], [3.434, 4.455, 7.298], [9.718, 8.455, 5.772], [8.378, 7.651, 6.307], [1.693, 4.013, 9.966], [3.251, 0.408, 10.306], [3.227, 8.516, 6.778], [10.508, 0.746, 17.234], [4.643, 0.336, 13.504], [2.059, 0.433, 12.695], [3.613, 6.975, 6.451], [5.322, 7.368, 11.133], [9.306, 10.103, 12.226], [6.135, 9.835, 6.38], [9.268, 5.928, 10.202], [0.512, 7.299, 9.216], [3.073, 8.71, 13.489], [0.296, 9.447, 7.978], [5.799, 5.492, 6.755], [8.906, 8.576, 11.801], [1.187, 9.534, 10.45], [1.59, -0.047, 22.79], [5.424, 8.707, 22.311], [9.764, 2.928, 19.838], [0.221, -0.043, 24.263], [8.792, 7.351, 20.503], [9.427, 1.702, 23.891], [1.589, 6.953, 22.789], [9.427, 8.701, 23.893], [6.729, 8.643, 18.35], [4.366, 8.786, 16.067], [1.713, 3.365, 20.704], [7.559, 3.154, 12.19], [5.47, 6.956, 24.269], [6.172, 10.393, 18.904], [8.281, -0.048, 24.319], [4.501, 5.494, 20.302], [2.702, 1.703, 22.507], [0.814, 4.814, 19.832], [6.44, 5.865, 19.644], [7.048, 3.761, 16.801], [0.222, 6.956, 24.264], [8.281, 3.453, 24.318], [4.174, 8.701, 23.894], [6.838, 6.953, 22.795], [0.962, 3.817, 18.177], [0.174, 5.209, 22.306], [10.555, 9.22, 16.839], [7.95, 1.703, 22.507], [9.693, 4.519, 12.828], [9.612, 3.465, 15.771], [7.897, 7.045, 18.752], [1.589, 3.453, 22.79], [3.95, 0.508, 16.704], [8.281, 6.952, 24.32], [5.47, -0.045, 24.268], [7.95, 5.204, 22.506], [1.359, 6.492, 13.581], [5.678, 3.797, 15.218], [7.952, 8.702, 22.507], [5.47, 3.455, 24.27], [4.174, 5.202, 23.896], [1.515, 9.144, 18.363], [4.955, 3.967, 18.938], [4.174, 1.702, 23.896], [8.586, 5.195, 16.126], [1.33, 7.259, 20.496], [0.175, 8.707, 22.307], [5.424, 5.208, 22.312], [6.018, 0.296, 16.838], [0.221, 3.454, 24.262], [3.029, 3.454, 24.318], [9.7, 8.019, 18.225], [7.43, 1.708, 18.621], [6.968, 3.984, 18.875], [8.677, 5.172, 18.277], [6.839, -0.048, 22.796], [6.813, 2.135, 14.71], [7.152, 3.289, 20.714], [4.206, 7.373, 20.147], [3.029, -0.048, 24.318], [2.872, 8.806, 19.8], [0.174, 1.708, 22.305], [2.703, 8.703, 22.503], [8.568, 9.732, 16.544], [9.426, 5.203, 23.892], [6.838, 3.453, 22.795], [5.423, 1.708, 22.312], [8.422, 1.63, 20.467], [9.681, 0.063, 19.978], [3.028, 6.953, 24.317], [10.271, 8.585, 20.19], [2.702, 5.203, 22.505], [4.21, 10.096, 18.825], [7.338, 6.757, 16.667], [4.889, 3.549, 13.341], [0.99, 1.477, 19.245], [0.828, 5.741, 11.287], [6.393, 1.402, 12.748], [9.843, 1.235, 14.324], [3.312, 7.064, 14.865], [1.787, 10.246, 20.688], [4.465, 5.266, 15.935], [4.474, 2.429, 16.113], [2.617, 0.31, 15.202], [6.621, 8.681, 15.799], [6.979, 0.086, 20.686], [7.476, 4.726, 14.401], [5.602, 7.206, 13.85], [0.701, 3.18, 14.152], [1.224, 7.812, 15.7], [9.588, 6.532, 15.072], [3.092, 3.916, 17.386], [8.347, 1.531, 16.362], [7.24, 5.799, 12.138], [2.719, 5.338, 19.276], [2.801, 1.649, 17.89]]}, "run_times": ["melt and quench of 2 cells with the learned potential PET-MAD, 64 runs (168 atoms): 2,776 to 5,001 s each on 4 vCPUs (AMD EPYC, Intel Xeon).", "r²SCAN relaxation, 127 runs (168 atoms): 162 to 802 s each on 16 vCPUs (AMD EPYC, Intel Xeon).", "HSE06 single point, 4 runs (168 atoms): 509 to 933 s each on 16 vCPUs (AMD EPYC, Intel Xeon)."]}